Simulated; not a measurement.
{"formula": "Mn4Au2CN", "space_group": "P-3m1", "property": "Bader charges", "method": {"name": "r²SCAN, with Bader's analysis of the density", "program": "our DFT code", "known_error": "In our tests on over 100 crystals, our DFT code's and VASP's mean charges of an element differed by 0.01 e in the median, and by about 0.3 e at most, in perchlorates, where our DFT code's match a calculation with all the electrons."}, "notes": ["Sites are numbered by element in the order of the structure's list, and are given only where an element's atoms differ by 0.05 e or more.", "A Bader charge is not an oxidation state: in a salt it's usually smaller, and in an alloy it also counts how the atoms share the space.", "Our own script averages the atoms' charges, and gives any maximum of the density on a bond between two like atoms of a non-metal or metalloid to those atoms.", "Electrons between the atoms, as in an electride, count as an atom's unless the density has a maximum there.", "The values leave out spin–orbit coupling.", "The remaining notes are on the crystal's structure and ground state.", "r²SCAN can give a metal moments that are too large, or that the real one lacks, and can choose the wrong order.", "r²SCAN's large moments on Mn made several metals' volumes over 5% too large in our tests."], "caution": "The crystal's structure or ground state is in some doubt; see the notes after the results.", "values": {"mean_charges_e": {"Mn": 1.12, "Au": -0.68, "C": -1.49, "N": -1.62}, "charges_of_unlike_sites_e": {"Mn1": 1.06, "Mn2": 1.17}, "mean_basin_volumes_Å3": {"Mn": 9.9, "Au": 20.7, "C": 10.7, "N": 10.7}}, "structure": {"cell": {"a": 2.98, "c": 13.294}, "sites": [["Mn", "2d", "1/3", "2/3", 0.083], ["Mn", "2d", "1/3", "2/3", 0.4141], ["Au", "2d", "1/3", "2/3", 0.7508], ["C", "1a", 0, 0, 0], ["N", "1b", 0, 0, 0.5]], "relaxed_in": "r²SCAN", "starting_structure": "a calculated one from the Open Quantum Materials Database"}, "ground_state": {"method": "r²SCAN", "program": "our DFT code", "energy_above_hull_meV_per_atom": 122, "magnetic_order": "antiferromagnetic"}, "notes_on_the_results": {"notes": ["The remaining notes are on the crystal's structure and ground state.", "In its magnetic order, a distortion strains the crystal by up to 0.5% and shifts atoms by up to 0.06 Å, which is averaged out in the structure that is given."]}, "run_times": {"this_property": ["Our DFT code, r²SCAN single point with Bader charges (16 atoms, 576 k-points, spin-polarised): 2.1 min on 16 vCPUs (Intel Xeon)."]}}